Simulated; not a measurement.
{"property": "binding of a point defect to a dislocation", "host": "GaP", "host_structure": "zinc-blende", "dislocation": "perfect screw dislocation", "burgers_vector": "1/2⟨110⟩, 3.86 Å long", "line": "⟨110⟩", "form": "glide set, reconstructed with a double period, which in r²SCAN lies 0.04 eV/Å above the lowest form found", "defect": "interstitial F", "series": ["Interstitials at the perfect screw dislocation (glide set) in GaP, by defect", "Interstitial F at the dislocations of GaP, by dislocation"], "definition": "The defect's energy in the perfect crystal less that at its best place found at the core, each over the same cell without it, so that a positive value means attraction. The defect is defined by the atoms added and removed, and may take any shape. The main value has the Fermi level at the middle of each method's own gap, and on each side the charge that HSE06 makes stable there, among those found. The cores' own bands keep their filling.", "cell": "A periodic cell of 576 atoms, 15.4 Å long along the line, has two straight dislocations of opposite sign. Each lies 19 Å from the nearest other, and the cell was strained to cancel its mean stress, except along the line. They were begun undissociated, and the cell is too small for widely split partials. One dislocation takes the defect.", "method": "Plane-wave PAW DFT in our DFT code, at 0 K, with no vibrations or spin–orbit coupling. Every run has a cutoff of 330 eV (the middle of its fade, and below the program's default for many elements) and Gaussian smearing of 0.01 eV. r²SCAN relaxed the structures, at its own lattice. The values in HSE06 and a dielectric-dependent r²SCAN hybrid (10.7% exact exchange, which is 1/ε∞ in r²SCAN) are single points on those. Each supercell's energy follows our DFT code's search for lower electronic states, magnetic ones included. The reference is a perfect supercell of 576 atoms with the same length along the line. Forces are under 0.02 eV/Å, at the k-point (¼, ¼, ¼). Charged cells have Kumagai and Oba's correction, with r²SCAN's static permittivity (a mean of 11.4), and the two cells are aligned by the potential at the atoms farthest from the cores. A charge counts only where our own test finds its carriers bound to the defect, and not spread through the cell or along a core. A carrier that only a hybrid's own relaxation would trap is missed.", "search": "At the core the learned potential PET-MAD made 96 relaxations, from unlike hollows and other places and from random leaps. At each charge of the main search another learned potential relaxed 76 starts. DFT relaxed 14 structures: the lowest of those, and at other charges its own lowest and some with a bond opened. The perfect crystal was searched likewise, with 12 in DFT.", "known_errors": "This kind of calculation missed its small check against measurements. In Si, r²SCAN binds neutral O 44% and neutral B 90% more strongly than measured, and neutral Au 53% more weakly, though measurements average over sites. A weaker check of sites, mostly against images of nitride alloys, passed with 9 of 10: in eight cases in GaN, AlN and diamond (four from one experiment) r²SCAN puts the solute on the observed side of the core, as its size alone would, and in GaN it picks the dislocation that gathers more Al, but not the one that gathers more Mg. Binding energies in other hosts, and the charge levels, are unchecked. In 15 repeats, a cell with 1.8 times the atoms changed r²SCAN's binding by 0.025 eV (3%) on average, and by up to 0.08 eV (20%) for a charged dopant in GaAs. In 5, a longer line changed it by 0.016 eV (1%) on average. In 29 random cases, two searches from different seeds, one twice as wide and neither with exchanges of atoms, gave main values within 0.05 eV in 25. For a vacancy and an interstitial in SiC they differed by 0.6 and 0.7 eV (19 and 66%). In 6 cases the energy at some charge differed by over 0.1 eV, so the other charges and the levels are less sure. On 67 bindings in 14 semiconductors, r²SCAN in VASP differed by 0.024 eV (2%) on average, and at most by 0.18 eV (43%), for Cu in InP. That leaves out five in which VASP ended in another spin state, and those in which it gave no value. In 58 tests of r²SCAN, PBEsol and RPBE on small cells, these settings gave forces within 0.5% of those at 600 eV with the default cores.", "charge": {"at_the_core": 1, "in_the_perfect_crystal": -1}, "binding_energy_eV": {"r²SCAN": 1.8, "HSE06": 2.06, "dielectric-dependent r²SCAN hybrid": 1.96}, "agreement": "All find attraction. They span 0.26 eV, or 13% of their mean size.", "by_charge": {"+3": {"r²SCAN at the core": "leaves holes in a band", "r²SCAN in the perfect crystal": "leaves holes in a band"}, "+1": {"r²SCAN at the core": "2 Ga at 1.99 Å, 0.0 μB", "r²SCAN in the perfect crystal": "1 P + 1 Ga at 1.68–2.00 Å, 0.0 μB", "binding_eV": {"r²SCAN": 3.21, "HSE06": 3.19}}, "0": {"r²SCAN at the core": "2 Ga at 1.94–1.99 Å, 1.0 μB", "r²SCAN in the perfect crystal": "2 Ga at 1.89–2.36 Å, 1.0 μB, and metastable, as freeing carriers to a band gains 0.55 eV"}, "−1": {"r²SCAN at the core": "2 Ga at 1.91–1.99 Å, 0.0 μB", "r²SCAN in the perfect crystal": "4 Ga + 6 P at 2.26–2.81 Å, 0.0 μB", "binding_eV": {"r²SCAN": 1.01, "HSE06": 0.99}}, "−2": {"r²SCAN at the core": "changes the other dislocation's bonds, probably by passing carriers to it", "r²SCAN in the perfect crystal": "not calculated"}, "−3": {"r²SCAN at the core": "changes the other dislocation's bonds, probably by passing carriers to it", "r²SCAN in the perfect crystal": "not calculated"}}, "charge_levels": {"about": "Transitions between the charges that count, in eV above the perfect crystal's valence edge, so with no shallow, hydrogen-like ones. HSE06 has only the charges that r²SCAN makes stable, or nearly so, in or near its gap, at the core or in the crystal. The core's are given only within the window in which the clean core stays neutral, as judged by the clean array's bands and by opening a bond to trap two carriers. Here it's narrowed by a deeper trap, which separate runs found by relaxing a guest's charged form without the guest.", "r²SCAN": {"crystal's_gap": 1.85, "in_the_perfect_crystal": {"+1/−1": 0.22}, "window": [0.16, 1.29], "at_the_core": {"+1/0": 1.25}, "binding_eV_with_the_Fermi_level_at_the_window's_ends": [3.21, 1.11]}, "HSE06": {"crystal's_gap": 2.23, "in_the_perfect_crystal": {"+1/−1": 0.55}, "window": [0.4, 1.68], "at_the_core": {"+1/0": 1.62}, "binding_eV_with_the_Fermi_level_at_the_window's_ends": [3.19, 0.99]}}, "by_place": {"about": "r²SCAN's binding at each unlike place that it relaxed, with the charge −1 there and in the perfect crystal. It leaves out 1 where the defect didn't hold that charge or the other dislocation changed, which may be lower.", "columns": ["x from the core's middle (Å)", "y", "the clean site's volume (% over the crystal's)", "nearest atoms", "binding (eV)"], "rows": [[-0.5, 0.6, 3.7, "2 Ga at 1.91–1.99 Å", 1.01], [0.6, -1.0, 4.6, "1 Ga at 1.93 Å", 0.88]]}, "structures_in_r²SCAN": {"about": "Of the main states. Atoms are given in Å from the guest, with z along the line, and at the core y normal to {111}. The crystal's nearest neighbours are 2.36 Å apart. An interstitial's clean site is the six nearest atoms of the clean cell. A Löwdin charge depends on its basis, and suits only a comparison of the two places.", "clean_core": {"period_ang": 7.71, "in_7.71_ang_of_line": {"rings_of_3_4_5_or_7_atoms": {"5": 4, "7": 8}, "atoms_without_their_four_usual_neighbours": {"Ga bonded to 1 Ga and 3 P": 2, "P bonded to 3 Ga and 1 P": 2}}, "shortest_and_longest_bonds_ang": {"Ga–P": [2.3, 2.52], "P–P": [2.3, 2.3], "Ga–Ga": [2.62, 2.62]}, "least_and_greatest_bond_angle_deg": [91, 127]}, "at_the_core": {"ang_from_the_core's_middle": 0.6, "clean_site's_Voronoi_volume_percent_over_the_crystal's": 3.1, "electron's_potential_energy_at_the_clean_site_over_the_far_atoms'_eV": -0.04, "nearest_atoms": "2 Ga at 1.99 Å", "host_atoms_that_moved_over_0.3_bonds": 0, "Lowdin_charge_e": -0.46, "moment_added_to_the_cell_muB": 0.0, "charge_correction_eV": 0.07, "atoms": ["F 0.00 0.00 0.00", "Ga -0.66 0.40 -1.83", "Ga -0.61 0.47 1.83", "P 1.08 -0.75 2.84", "P 1.06 -0.77 -2.84", "P -0.44 2.75 1.59", "P -2.72 -0.56 -1.60", "P -2.66 -0.54 2.25", "P -0.44 2.68 -2.26", "Ga 3.10 0.15 -1.72", "Ga 0.92 -2.99 1.72", "Ga -3.81 0.28 0.29", "Ga -1.60 3.48 -0.30", "Ga 1.84 3.32 1.07", "Ga -2.47 -2.90 -1.06", "P 2.96 2.46 -0.99", "Ga 3.19 0.20 2.37", "Ga 0.92 -3.09 -2.38", "P -1.28 -3.66 1.00", "P 4.10 -0.63 0.29", "P 2.00 -3.67 -0.30"]}, "in_the_perfect_crystal": {"nearest_atoms": "4 Ga + 6 P at 2.26–2.81 Å", "host_atoms_that_moved_over_0.3_bonds": 0, "Lowdin_charge_e": -0.51, "moment_added_to_the_cell_muB": 0.0, "charge_correction_eV": 0.07, "atoms": ["F 0.00 0.00 0.00", "Ga 0.00 2.26 0.00", "Ga -2.13 -0.76 0.00", "Ga 1.07 -0.76 -1.84", "Ga 1.07 -0.76 1.85", "P 1.15 1.62 -1.98", "P -1.14 -1.62 -1.98", "P -2.29 1.62 0.00", "P 1.15 1.62 1.98", "P -1.14 -1.62 1.98", "P 2.29 -1.62 0.00"]}}, "run_times": ["r²SCAN relaxation of the host alone in the dipole's cell, with a search for lower electronic states, in our DFT code (576 atoms): 46 s on one H200.", "a search of a defect's sites and shapes, with the learned potential PET-MAD, 2 runs (576 atoms): 433 to 959 s each on 16 vCPUs (AMD EPYC 9755).", "r²SCAN relaxation of the defect in the dipole's cell, with a search for lower electronic states, in our DFT code, 14 runs (577 atoms): 43 to 179 s each on one H100.", "relaxations with a learned potential, and not DFT, 11 runs (577 atoms): 9 to 25 s each on one shared H100.", "HSE06 single point of the defect in the dipole's cell, with a search for lower electronic states, in our DFT code, 3 runs (577 atoms): 95 to 103 s each on one H100.", "HSE06 single point of the host alone in the dipole's cell, with a search for lower electronic states, in our DFT code (576 atoms): 79 s on one H200.", "r²SCAN relaxation of carriers that the clean core traps, in the dipole's cell, with a search for lower electronic states, in our DFT code, 4 runs (576 atoms): 43 to 82 s each on one H200.", "HSE06 single point of carriers that the clean core traps, in the dipole's cell, with a search for lower electronic states, in our DFT code (576 atoms): 101 s on one H100.", "HSE06 single point of carriers that the clean core traps, in the dipole's cell, with a search for lower electronic states, in our DFT code, 2 runs (576 atoms): 78 to 92 s each on one H200.", "dielectric-dependent r²SCAN hybrid single point of the defect in the dipole's cell, with a search for lower electronic states, in our DFT code (577 atoms): 123 s on one H100.", "dielectric-dependent r²SCAN hybrid single point of the host alone in the dipole's cell, with a search for lower electronic states, in our DFT code (576 atoms): 114 s on one H200.", "r²SCAN relaxation of the host alone in the perfect supercell, with a search for lower electronic states, in our DFT code (576 atoms): 35 s on one H200.", "r²SCAN relaxation of the defect in the perfect supercell, with a search for lower electronic states, in our DFT code, 12 runs (577 atoms): 40 to 132 s each on one H100.", "HSE06 single point of the defect in the perfect supercell, with a search for lower electronic states, in our DFT code, 2 runs (577 atoms): 93 to 105 s each on one H100.", "HSE06 single point of the host alone in the perfect supercell, with a search for lower electronic states, in our DFT code (576 atoms): 79 s on one H200.", "dielectric-dependent r²SCAN hybrid single point of the defect in the perfect supercell, with a search for lower electronic states, in our DFT code (577 atoms): 122 s on one H100.", "dielectric-dependent r²SCAN hybrid single point of the host alone in the perfect supercell, with a search for lower electronic states, in our DFT code (576 atoms): 112 s on one H200."]}